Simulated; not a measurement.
{"formula": "ScMgTl2", "space_group": "P4/mmm", "property": "plasma frequency and Fermi velocity", "method": {"name": "r²SCAN", "program": "The DFT code and BoltzTraP2 26.3.1", "known_error": "In our tests on 28 metals, its plasma frequencies missed the measured ones by 13% in the median and were mostly too high, most of all in the magnets Fe and FeSn, at 1.7 and 2.6 times the measured."}, "notes": ["BoltzTraP2 interpolated the bands from 216 irreducible k-points. The sums over the Fermi surface are at 300 K, without spin–orbit coupling. The plasma frequency is Drude's, unscreened. All electrons are taken to have one mean free path λ, which isn't calculated. Correlations that make electrons heavier are left out."], "structure": {"cell": {"a": 4.622, "c": 4.268}, "sites": [["Sc", "1a", 0, 0, 0], ["Mg", "1c", 0.5, 0.5, 0], ["Tl", "2e", 0, 0.5, 0.5]], "relaxed_in": "r²SCAN", "starting_structure": "a calculated one from the Alexandria database"}, "values": {"plasma_frequency_eV": 5.2, "rms_fermi_velocity_1e5_m_per_s": 8.19, "resistivity_times_mean_free_path_1e-16_ohm_m2": 15.8, "lowest_plasma_frequency_eV": 5.07, "highest_plasma_frequency_eV": 5.26, "resistivity_times_mean_free_path_along_best_axis_1e-16_ohm_m2": 15.7, "resistivity_times_mean_free_path_along_worst_axis_1e-16_ohm_m2": 15.8}, "ground_state": {"method": "r²SCAN", "program": "dft", "energy_above_hull_meV_per_atom": 0, "magnetic_order": "none"}, "notes_on_the_results": {"notes": ["The plasma frequency is 5.26 eV in the ab plane and 5.07 along c, with a root mean square of 5.20. On their own k-mesh, these sums have 0.35 states per eV and atom at the Fermi level.", "The resistivity times λ is 15.7 × 10⁻¹⁶ Ω m² in the ab plane and 15.8 along c, with a harmonic mean of 15.8."]}, "run_times": {"this_property": ["r²SCAN single point with band energies, 3 runs (4 atoms, 490 k-points): from 9 s (bands at 90 k-points) to 13 s (bands at 320 k-points) on 4 vCPUs (Intel Xeon), summing to 32 s.", "BoltzTraP2, band interpolation and Boltzmann transport, 2 runs (4 atoms, 4 bands): 10 s (90 irreducible k-points) and 10 s (216 irreducible k-points) on 4 vCPUs (Intel Xeon).", "Together these used 3.5 vCPU-minutes."]}}